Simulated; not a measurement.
{"formula": "Na6CdI8", "space_group": "Fm-3m", "property": "effective masses", "method": {"name": "r²SCAN+rVV10 without spin–orbit coupling or phonons, as the bare bands' conductivity masses, averaged over each edge's carriers at 300 K", "program": "The DFT code and BoltzTraP2 26.3.1", "known_error": "We have no test on bands as narrow as its holes', whose masses depend strongly on the functional, and whose real carriers often hop as small polarons, while in our tests the electrons' masses of 12 semiconductors were 8% off HSE06's."}, "notes": ["The distance to the next band is the least at one k-point, among the states within 0.1 eV of the edge.", "Spin–orbit coupling on its heavy atoms can change the masses markedly.", "Spin–orbit coupling splits a degenerate valence top, and in our tests on nine cubic crystals made the holes' density-of-states mass 1.8 times lighter.", "The remaining notes are on the crystal's structure and ground state.", "The gap of a halide in r²SCAN+rVV10 is typically 25 to 35% too narrow, by our tests.", "With spin–orbit coupling a gap in r²SCAN+rVV10 is usually too narrow, so it needn't be nearer the real one than the gap without."], "values": {"electron_mass_mₑ": 0.46, "electron_density_of_states_mass_mₑ": 0.44, "effective_density_of_conduction_states_at_300_K_per_cm3": 7.4e+18, "conduction_bottom_at": "Γ", "distance_to_the_next_conduction_band_eV": 1.71, "hole_mass_mₑ": 3.6, "hole_density_of_states_mass_mₑ": 10, "effective_density_of_valence_states_at_300_K_per_cm3": 7.9e+20, "valence_top_at": "Γ", "distance_to_the_next_valence_band_eV": 0.0}, "structure": {"cell": {"a": 12.705}, "sites": [["Na", "24d", 0, 0.25, 0.25], ["Cd", "4a", 0, 0, 0], ["I", "8c", 0.25, 0.25, 0.25], ["I", "24e", 0.2386, 0, 0]], "relaxed_in": "r²SCAN+rVV10", "starting_structure": "a calculated one, made by putting other elements into a structure from the Materials Project or the Crystallography Open Database and relaxing it with the learned potential PET-OMat"}, "ground_state": {"method": "r²SCAN+rVV10", "program": "dft", "energy_above_hull_meV_per_atom": 7, "magnetic_order": "none"}, "notes_on_the_results": {"notes": ["Two bands meet at the valence top, to within 5 meV."]}, "run_times": {"this_property": ["r²SCAN+rVV10 single point with band energies, 3 runs (15 atoms, 16 k-points): from 12 s (bands at 1 k-point) to 15 s (bands at 10 k-points) on 4 vCPUs (Intel Xeon), summing to 40 s.", "r²SCAN+rVV10 single point with band energies, 4 runs (15 atoms, 16 k-points): from 13 s (bands at 61 k-points) to 70 s (bands at 320 k-points) on 16 vCPUs, summing to 2.5 min.", "BoltzTraP2, band interpolation and Boltzmann transport (15 atoms, 12 bands, 214 irreducible k-points): 7 s on 4 vCPUs (AMD EPYC).", "Together these used 43 vCPU-minutes."]}}